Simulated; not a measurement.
{"formula": "In2SiO5", "space_group": "Pnnm", "property": "shifts of the vibrations at Γ with pressure", "method": {"name": "harmonic modes at Γ, from force constants by perturbation theory in r²SCAN, in cells with 2% less and more volume, with the shape and atoms relaxed", "program": "The DFT code, with our own scripts for the modes and their slopes", "known_error": "In our tests on 14 insulators without moments, half of 62 measured slopes, all under 10 cm⁻¹ per GPa, were met within 0.4, and nine in ten within 1.1."}, "notes": ["A Grüneisen parameter is −d ln ν/d ln V, and a slope is that times the frequency over the bulk modulus, both at zero pressure and 0 K.", "In our tests, two codes' Grüneisen parameters differed by up to 0.15 for lines above 170 cm⁻¹, and mostly by up to 0.4 for those from 90 to 150, and none under 90 was compared. For a line near 90 cm⁻¹ that pressure softens fast, they were −5.9 and −4.4.", "Polar modes are taken at their transverse frequencies.", "The remaining notes are on the crystal's structure and ground state.", "The gap in r²SCAN is typically 20 to 30% too narrow, by our tests."], "values": {"highest_mode_slope_cm-1_per_GPa": 5.9, "highest_mode_gruneisen_parameter": 0.64, "least_gruneisen_parameter_of_modes_from_50_cm-1": -2.2, "modes": [{"frequency_cm-1": 72, "symmetry": "B3g", "allowed_in": "Raman", "gruneisen_parameter": 0.5, "slope_cm-1_per_GPa": 0.3, "kinetic_energy_and_motion": "In 81%"}, {"frequency_cm-1": 78, "symmetry": "B2g", "allowed_in": "Raman", "gruneisen_parameter": 1.4, "slope_cm-1_per_GPa": 1.0, "kinetic_energy_and_motion": "In 91%"}, {"frequency_cm-1": 89, "symmetry": "B2u", "allowed_in": "infrared", "gruneisen_parameter": 0.8, "slope_cm-1_per_GPa": 0.7, "kinetic_energy_and_motion": "In 91%"}, {"frequency_cm-1": 90, "symmetry": "B3g", "allowed_in": "Raman", "gruneisen_parameter": -1.7, "slope_cm-1_per_GPa": -1.4, "kinetic_energy_and_motion": "In 53%, O 41%"}, {"frequency_cm-1": 97, "symmetry": "Au", "allowed_in": "neither Raman nor infrared", "gruneisen_parameter": 0.4, "slope_cm-1_per_GPa": 0.3, "kinetic_energy_and_motion": "In 82%, O 17%"}, {"frequency_cm-1": 99, "symmetry": "B3u", "allowed_in": "infrared", "gruneisen_parameter": 0.6, "slope_cm-1_per_GPa": 0.5, "kinetic_energy_and_motion": "In 88%"}, {"frequency_cm-1": 99, "symmetry": "B1u", "allowed_in": "infrared", "gruneisen_parameter": -2.2, "slope_cm-1_per_GPa": -2.0, "kinetic_energy_and_motion": "In 59%, O 39%"}, {"frequency_cm-1": 103, "symmetry": "B2g", "allowed_in": "Raman", "gruneisen_parameter": 1.6, "slope_cm-1_per_GPa": 1.6, "kinetic_energy_and_motion": "In 78%"}, {"frequency_cm-1": 112, "symmetry": "B3g", "allowed_in": "Raman", "gruneisen_parameter": 1.4, "slope_cm-1_per_GPa": 1.4, "kinetic_energy_and_motion": "In 85%"}, {"frequency_cm-1": 112, "symmetry": "Au", "allowed_in": "neither Raman nor infrared", "gruneisen_parameter": 0.1, "slope_cm-1_per_GPa": 0.1, "kinetic_energy_and_motion": "In 81%"}, {"frequency_cm-1": 119, "symmetry": "B2g", "allowed_in": "Raman", "gruneisen_parameter": 1.0, "slope_cm-1_per_GPa": 1.1, "kinetic_energy_and_motion": "In 87%"}, {"frequency_cm-1": 131, "symmetry": "Ag", "allowed_in": "Raman", "gruneisen_parameter": 0.3, "slope_cm-1_per_GPa": 0.4, "kinetic_energy_and_motion": "In 72%, O 21%"}, {"frequency_cm-1": 142, "symmetry": "B3u", "allowed_in": "infrared", "gruneisen_parameter": 0.6, "slope_cm-1_per_GPa": 0.8, "kinetic_energy_and_motion": "In 71%, O 20%"}, {"frequency_cm-1": 143, "symmetry": "B3g", "allowed_in": "Raman", "gruneisen_parameter": -1.1, "slope_cm-1_per_GPa": -1.5, "kinetic_energy_and_motion": "O 57%, In 42%"}, {"frequency_cm-1": 144, "symmetry": "B1g", "allowed_in": "Raman", "gruneisen_parameter": -0.4, "slope_cm-1_per_GPa": -0.5, "kinetic_energy_and_motion": "In 77%, O 22%"}, {"frequency_cm-1": 144, "symmetry": "B2u", "allowed_in": "infrared", "gruneisen_parameter": 0.2, "slope_cm-1_per_GPa": 0.2, "kinetic_energy_and_motion": "In 69%, O 30%"}, {"frequency_cm-1": 157, "symmetry": "Ag", "allowed_in": "Raman", "gruneisen_parameter": -0.3, "slope_cm-1_per_GPa": -0.4, "kinetic_energy_and_motion": "In 66%, O 29%"}, {"frequency_cm-1": 163, "symmetry": "B1u", "allowed_in": "infrared", "gruneisen_parameter": -1.2, "slope_cm-1_per_GPa": -1.8, "kinetic_energy_and_motion": "O 71%, In 29%; turns SiO₄ groups"}, {"frequency_cm-1": 164, "symmetry": "B3u", "allowed_in": "infrared", "gruneisen_parameter": 0.8, "slope_cm-1_per_GPa": 1.2, "kinetic_energy_and_motion": "O 48%, In 48%"}, {"frequency_cm-1": 172, "symmetry": "B2g", "allowed_in": "Raman", "gruneisen_parameter": -0.88, "slope_cm-1_per_GPa": -1.4, "kinetic_energy_and_motion": "O 95%; turns SiO₄ groups"}, {"frequency_cm-1": 180, "symmetry": "B1g", "allowed_in": "Raman", "gruneisen_parameter": 0.19, "slope_cm-1_per_GPa": 0.3, "kinetic_energy_and_motion": "O 54%, In 38%"}, {"frequency_cm-1": 183, "symmetry": "B2u", "allowed_in": "infrared", "gruneisen_parameter": -0.03, "slope_cm-1_per_GPa": -0.1, "kinetic_energy_and_motion": "In 66%, O 21%"}, {"frequency_cm-1": 203, "symmetry": "Ag", "allowed_in": "Raman", "gruneisen_parameter": 0.07, "slope_cm-1_per_GPa": 0.1, "kinetic_energy_and_motion": "O 47%, In 46%"}, {"frequency_cm-1": 206, "symmetry": "Au", "allowed_in": "neither Raman nor infrared", "gruneisen_parameter": -0.65, "slope_cm-1_per_GPa": -1.2, "kinetic_energy_and_motion": "O 94%; turns SiO₄ groups"}, {"frequency_cm-1": 218, "symmetry": "B1g", "allowed_in": "Raman", "gruneisen_parameter": 0.65, "slope_cm-1_per_GPa": 1.3, "kinetic_energy_and_motion": "In 70%, O 29%"}, {"frequency_cm-1": 220, "symmetry": "B3u", "allowed_in": "infrared", "gruneisen_parameter": 1.34, "slope_cm-1_per_GPa": 2.7, "kinetic_energy_and_motion": "O 48%, In 42%"}, {"frequency_cm-1": 226, "symmetry": "B2u", "allowed_in": "infrared", "gruneisen_parameter": 1.49, "slope_cm-1_per_GPa": 3.1, "kinetic_energy_and_motion": "O 62%, In 28%"}, {"frequency_cm-1": 236, "symmetry": "Ag", "allowed_in": "Raman", "gruneisen_parameter": 1.31, "slope_cm-1_per_GPa": 2.8, "kinetic_energy_and_motion": "O 66%, In 25%"}, {"frequency_cm-1": 236, "symmetry": "B1g", "allowed_in": "Raman", "gruneisen_parameter": 0.83, "slope_cm-1_per_GPa": 1.8, "kinetic_energy_and_motion": "O 63%, In 27%"}, {"frequency_cm-1": 245, "symmetry": "B3g", "allowed_in": "Raman", "gruneisen_parameter": 1.54, "slope_cm-1_per_GPa": 3.5, "kinetic_energy_and_motion": "O 70%, In 21%"}, {"frequency_cm-1": 246, "symmetry": "B2g", "allowed_in": "Raman", "gruneisen_parameter": 0.92, "slope_cm-1_per_GPa": 2.1, "kinetic_energy_and_motion": "O 68%, In 23%"}, {"frequency_cm-1": 247, "symmetry": "Au", "allowed_in": "neither Raman nor infrared", "gruneisen_parameter": 0.92, "slope_cm-1_per_GPa": 2.1, "kinetic_energy_and_motion": "O 79%"}, {"frequency_cm-1": 255, "symmetry": "B2u", "allowed_in": "infrared", "gruneisen_parameter": 1.11, "slope_cm-1_per_GPa": 2.6, "kinetic_energy_and_motion": "O 83%"}, {"frequency_cm-1": 261, "symmetry": "Ag", "allowed_in": "Raman", "gruneisen_parameter": 1.74, "slope_cm-1_per_GPa": 4.2, "kinetic_energy_and_motion": "O 66%, Si 20%"}, {"frequency_cm-1": 262, "symmetry": "B1u", "allowed_in": "infrared", "gruneisen_parameter": 0.94, "slope_cm-1_per_GPa": 2.3, "kinetic_energy_and_motion": "O 66%, In 22%"}, {"frequency_cm-1": 268, "symmetry": "B3u", "allowed_in": "infrared", "gruneisen_parameter": 0.89, "slope_cm-1_per_GPa": 2.2, "kinetic_energy_and_motion": "O 63%, In 37%"}, {"frequency_cm-1": 273, "symmetry": "B1g", "allowed_in": "Raman", "gruneisen_parameter": 0.4, "slope_cm-1_per_GPa": 1.0, "kinetic_energy_and_motion": "O 64%, In 27%"}, {"frequency_cm-1": 277, "symmetry": "Ag", "allowed_in": "Raman", "gruneisen_parameter": 0.39, "slope_cm-1_per_GPa": 1.0, "kinetic_energy_and_motion": "O 87%; turns SiO₄ groups"}, {"frequency_cm-1": 291, "symmetry": "B2u", "allowed_in": "infrared", "gruneisen_parameter": 1.31, "slope_cm-1_per_GPa": 3.5, "kinetic_energy_and_motion": "O 65%, In 21%"}, {"frequency_cm-1": 294, "symmetry": "B1g", "allowed_in": "Raman", "gruneisen_parameter": 1.27, "slope_cm-1_per_GPa": 3.5, "kinetic_energy_and_motion": "O 55%, In 25%, Si 20%"}, {"frequency_cm-1": 297, "symmetry": "B3u", "allowed_in": "infrared", "gruneisen_parameter": 1.34, "slope_cm-1_per_GPa": 3.6, "kinetic_energy_and_motion": "O 62%, Si 31%; shifts SiO₄ groups"}, {"frequency_cm-1": 312, "symmetry": "B3u", "allowed_in": "infrared", "gruneisen_parameter": 0.95, "slope_cm-1_per_GPa": 2.7, "kinetic_energy_and_motion": "O 78%, In 21%; turns SiO₄ groups"}, {"frequency_cm-1": 328, "symmetry": "B2u", "allowed_in": "infrared", "gruneisen_parameter": 1.17, "slope_cm-1_per_GPa": 3.5, "kinetic_energy_and_motion": "O 61%, In 25%"}, {"frequency_cm-1": 332, "symmetry": "B1g", "allowed_in": "Raman", "gruneisen_parameter": 1.33, "slope_cm-1_per_GPa": 4.1, "kinetic_energy_and_motion": "O 46%, Si 30%, In 24%; shifts SiO₄ groups"}, {"frequency_cm-1": 335, "symmetry": "Ag", "allowed_in": "Raman", "gruneisen_parameter": 1.28, "slope_cm-1_per_GPa": 4.0, "kinetic_energy_and_motion": "In 54%, O 38%"}, {"frequency_cm-1": 346, "symmetry": "B2g", "allowed_in": "Raman", "gruneisen_parameter": 0.61, "slope_cm-1_per_GPa": 1.9, "kinetic_energy_and_motion": "O 93%; stretches In–O"}, {"frequency_cm-1": 354, "symmetry": "B3g", "allowed_in": "Raman", "gruneisen_parameter": 0.99, "slope_cm-1_per_GPa": 3.2, "kinetic_energy_and_motion": "O 93%; turns SiO₄ groups"}, {"frequency_cm-1": 362, "symmetry": "B1u", "allowed_in": "infrared", "gruneisen_parameter": 1.21, "slope_cm-1_per_GPa": 4.0, "kinetic_energy_and_motion": "O 95%; turns SiO₄ groups"}, {"frequency_cm-1": 383, "symmetry": "Au", "allowed_in": "neither Raman nor infrared", "gruneisen_parameter": 0.61, "slope_cm-1_per_GPa": 2.1, "kinetic_energy_and_motion": "O 79%, Si 15%; stretches In–O"}, {"frequency_cm-1": 425, "symmetry": "B1u", "allowed_in": "infrared", "gruneisen_parameter": 1.17, "slope_cm-1_per_GPa": 4.6, "kinetic_energy_and_motion": "O 76%; stretches In–O"}, {"frequency_cm-1": 426, "symmetry": "B2g", "allowed_in": "Raman", "gruneisen_parameter": 1.99, "slope_cm-1_per_GPa": 7.8, "kinetic_energy_and_motion": "O 93%; stretches In–O"}, {"frequency_cm-1": 432, "symmetry": "B3g", "allowed_in": "Raman", "gruneisen_parameter": 1.37, "slope_cm-1_per_GPa": 5.4, "kinetic_energy_and_motion": "O 95%; stretches In–O"}, {"frequency_cm-1": 438, "symmetry": "Au", "allowed_in": "neither Raman nor infrared", "gruneisen_parameter": 1.69, "slope_cm-1_per_GPa": 6.8, "kinetic_energy_and_motion": "O 82%; stretches In–O"}, {"frequency_cm-1": 454, "symmetry": "B3g", "allowed_in": "Raman", "gruneisen_parameter": 0.69, "slope_cm-1_per_GPa": 2.9, "kinetic_energy_and_motion": "O 68%, Si 25%; stretches In–O"}, {"frequency_cm-1": 458, "symmetry": "Ag", "allowed_in": "Raman", "gruneisen_parameter": 0.9, "slope_cm-1_per_GPa": 3.8, "kinetic_energy_and_motion": "O 87%; bends SiO₄ groups"}, {"frequency_cm-1": 467, "symmetry": "B2g", "allowed_in": "Raman", "gruneisen_parameter": 0.38, "slope_cm-1_per_GPa": 1.6, "kinetic_energy_and_motion": "O 69%, Si 26%; bends SiO₄ groups"}, {"frequency_cm-1": 476, "symmetry": "B2u", "allowed_in": "infrared", "gruneisen_parameter": 0.55, "slope_cm-1_per_GPa": 2.4, "kinetic_energy_and_motion": "O 69%, Si 28%; bends SiO₄ groups"}, {"frequency_cm-1": 480, "symmetry": "B3u", "allowed_in": "infrared", "gruneisen_parameter": 0.41, "slope_cm-1_per_GPa": 1.8, "kinetic_energy_and_motion": "O 64%, Si 33%; bends SiO₄ groups"}, {"frequency_cm-1": 489, "symmetry": "Au", "allowed_in": "neither Raman nor infrared", "gruneisen_parameter": 0.57, "slope_cm-1_per_GPa": 2.6, "kinetic_energy_and_motion": "O 84%; bends SiO₄ groups"}, {"frequency_cm-1": 491, "symmetry": "B1u", "allowed_in": "infrared", "gruneisen_parameter": 0.33, "slope_cm-1_per_GPa": 1.5, "kinetic_energy_and_motion": "O 74%, Si 18%; bends SiO₄ groups"}, {"frequency_cm-1": 491, "symmetry": "B1g", "allowed_in": "Raman", "gruneisen_parameter": 0.96, "slope_cm-1_per_GPa": 4.3, "kinetic_energy_and_motion": "O 85%; bends SiO₄ groups"}, {"frequency_cm-1": 495, "symmetry": "Ag", "allowed_in": "Raman", "gruneisen_parameter": 0.53, "slope_cm-1_per_GPa": 2.4, "kinetic_energy_and_motion": "O 59%, Si 38%; bends SiO₄ groups"}, {"frequency_cm-1": 500, "symmetry": "B2u", "allowed_in": "infrared", "gruneisen_parameter": 0.98, "slope_cm-1_per_GPa": 4.5, "kinetic_energy_and_motion": "O 85%; bends SiO₄ groups"}, {"frequency_cm-1": 511, "symmetry": "B1g", "allowed_in": "Raman", "gruneisen_parameter": 0.64, "slope_cm-1_per_GPa": 3.0, "kinetic_energy_and_motion": "O 73%, Si 25%; bends SiO₄ groups"}, {"frequency_cm-1": 513, "symmetry": "B3u", "allowed_in": "infrared", "gruneisen_parameter": 1.32, "slope_cm-1_per_GPa": 6.2, "kinetic_energy_and_motion": "O 88%; bends SiO₄ groups"}, {"frequency_cm-1": 549, "symmetry": "B2g", "allowed_in": "Raman", "gruneisen_parameter": 0.52, "slope_cm-1_per_GPa": 2.6, "kinetic_energy_and_motion": "O 94%; stretches In–O"}, {"frequency_cm-1": 557, "symmetry": "B3g", "allowed_in": "Raman", "gruneisen_parameter": 0.47, "slope_cm-1_per_GPa": 2.4, "kinetic_energy_and_motion": "O 91%; stretches In–O"}, {"frequency_cm-1": 567, "symmetry": "Au", "allowed_in": "neither Raman nor infrared", "gruneisen_parameter": 0.43, "slope_cm-1_per_GPa": 2.3, "kinetic_energy_and_motion": "O 96%; stretches In–O"}, {"frequency_cm-1": 574, "symmetry": "B1u", "allowed_in": "infrared", "gruneisen_parameter": 0.63, "slope_cm-1_per_GPa": 3.4, "kinetic_energy_and_motion": "O 97%; stretches In–O"}, {"frequency_cm-1": 583, "symmetry": "B2u", "allowed_in": "infrared", "gruneisen_parameter": 0.67, "slope_cm-1_per_GPa": 3.6, "kinetic_energy_and_motion": "O 82%; bends SiO₄ groups"}, {"frequency_cm-1": 584, "symmetry": "Ag", "allowed_in": "Raman", "gruneisen_parameter": 0.63, "slope_cm-1_per_GPa": 3.4, "kinetic_energy_and_motion": "O 75%, Si 22%; bends SiO₄ groups"}, {"frequency_cm-1": 590, "symmetry": "B3u", "allowed_in": "infrared", "gruneisen_parameter": 0.6, "slope_cm-1_per_GPa": 3.3, "kinetic_energy_and_motion": "O 83%; bends SiO₄ groups"}, {"frequency_cm-1": 610, "symmetry": "B1g", "allowed_in": "Raman", "gruneisen_parameter": 0.68, "slope_cm-1_per_GPa": 3.8, "kinetic_energy_and_motion": "O 88%; bends SiO₄ groups"}, {"frequency_cm-1": 678, "symmetry": "B3u", "allowed_in": "infrared", "gruneisen_parameter": 0.89, "slope_cm-1_per_GPa": 5.5, "kinetic_energy_and_motion": "O 94%; stretches In–O"}, {"frequency_cm-1": 680, "symmetry": "B2u", "allowed_in": "infrared", "gruneisen_parameter": 0.87, "slope_cm-1_per_GPa": 5.4, "kinetic_energy_and_motion": "O 90%; stretches In–O"}, {"frequency_cm-1": 741, "symmetry": "B1g", "allowed_in": "Raman", "gruneisen_parameter": 0.67, "slope_cm-1_per_GPa": 4.6, "kinetic_energy_and_motion": "O 94%; stretches In–O"}, {"frequency_cm-1": 745, "symmetry": "Ag", "allowed_in": "Raman", "gruneisen_parameter": 0.68, "slope_cm-1_per_GPa": 4.6, "kinetic_energy_and_motion": "O 95%; stretches In–O"}, {"frequency_cm-1": 795, "symmetry": "B3u", "allowed_in": "infrared", "gruneisen_parameter": 1.1, "slope_cm-1_per_GPa": 8.1, "kinetic_energy_and_motion": "O 66%, Si 34%; stretches Si–O antisymmetrically"}, {"frequency_cm-1": 798, "symmetry": "B2u", "allowed_in": "infrared", "gruneisen_parameter": 1.02, "slope_cm-1_per_GPa": 7.5, "kinetic_energy_and_motion": "O 68%, Si 32%; stretches Si–O antisymmetrically"}, {"frequency_cm-1": 843, "symmetry": "Ag", "allowed_in": "Raman", "gruneisen_parameter": 0.8, "slope_cm-1_per_GPa": 6.2, "kinetic_energy_and_motion": "O 92%; stretches Si–O"}, {"frequency_cm-1": 849, "symmetry": "B1g", "allowed_in": "Raman", "gruneisen_parameter": 0.72, "slope_cm-1_per_GPa": 5.7, "kinetic_energy_and_motion": "O 94%; stretches Si–O"}, {"frequency_cm-1": 856, "symmetry": "B3u", "allowed_in": "infrared", "gruneisen_parameter": 0.71, "slope_cm-1_per_GPa": 5.6, "kinetic_energy_and_motion": "O 93%; stretches Si–O"}, {"frequency_cm-1": 857, "symmetry": "B2u", "allowed_in": "infrared", "gruneisen_parameter": 0.83, "slope_cm-1_per_GPa": 6.5, "kinetic_energy_and_motion": "O 88%; stretches Si–O"}, {"frequency_cm-1": 862, "symmetry": "Ag", "allowed_in": "Raman", "gruneisen_parameter": 0.96, "slope_cm-1_per_GPa": 7.7, "kinetic_energy_and_motion": "O 63%, Si 37%; stretches Si–O antisymmetrically"}, {"frequency_cm-1": 864, "symmetry": "B3g", "allowed_in": "Raman", "gruneisen_parameter": 0.87, "slope_cm-1_per_GPa": 6.9, "kinetic_energy_and_motion": "O 57%, Si 43%; stretches Si–O antisymmetrically"}, {"frequency_cm-1": 867, "symmetry": "B1u", "allowed_in": "infrared", "gruneisen_parameter": 0.88, "slope_cm-1_per_GPa": 7.0, "kinetic_energy_and_motion": "O 58%, Si 42%; stretches Si–O antisymmetrically"}, {"frequency_cm-1": 869, "symmetry": "B2g", "allowed_in": "Raman", "gruneisen_parameter": 0.85, "slope_cm-1_per_GPa": 6.8, "kinetic_energy_and_motion": "O 57%, Si 43%; stretches Si–O antisymmetrically"}, {"frequency_cm-1": 871, "symmetry": "Au", "allowed_in": "neither Raman nor infrared", "gruneisen_parameter": 0.85, "slope_cm-1_per_GPa": 6.8, "kinetic_energy_and_motion": "O 57%, Si 43%; stretches Si–O antisymmetrically"}, {"frequency_cm-1": 875, "symmetry": "B2u", "allowed_in": "infrared", "gruneisen_parameter": 0.81, "slope_cm-1_per_GPa": 6.5, "kinetic_energy_and_motion": "O 62%, Si 38%; stretches Si–O antisymmetrically"}, {"frequency_cm-1": 891, "symmetry": "B3u", "allowed_in": "infrared", "gruneisen_parameter": 0.76, "slope_cm-1_per_GPa": 6.2, "kinetic_energy_and_motion": "O 59%, Si 41%; stretches Si–O antisymmetrically"}, {"frequency_cm-1": 918, "symmetry": "B1g", "allowed_in": "Raman", "gruneisen_parameter": 0.81, "slope_cm-1_per_GPa": 6.9, "kinetic_energy_and_motion": "O 67%, Si 32%; stretches Si–O antisymmetrically"}, {"frequency_cm-1": 943, "symmetry": "Ag", "allowed_in": "Raman", "gruneisen_parameter": 0.56, "slope_cm-1_per_GPa": 4.9, "kinetic_energy_and_motion": "O 75%, Si 25%; stretches Si–O antisymmetrically"}, {"frequency_cm-1": 995, "symmetry": "B1g", "allowed_in": "Raman", "gruneisen_parameter": 0.64, "slope_cm-1_per_GPa": 5.9, "kinetic_energy_and_motion": "O 66%, Si 34%; stretches Si–O antisymmetrically"}], "bulk_modulus_GPa": 109, "percent_change_of_axes_for_1_percent_of_volume": {"a": 0.65, "b": 0.2, "c": 0.15}}, "structure": {"cell": {"a": 8.48, "b": 8.612, "c": 6.267}, "sites": [["In", "4e", 0, 0, 0.2425], ["In", "4g", 0.1418, 0.3613, 0], ["Si", "4g", 0.2435, 0.7426, 0], ["O", "4g", 0.0963, 0.1316, 0], ["O", "4g", 0.1103, 0.6046, 0], ["O", "4g", 0.4111, 0.643, 0], ["O", "8h", 0.2243, 0.8506, 0.2143]], "relaxed_in": "r²SCAN", "starting_structure": "a calculated one from the Alexandria database"}, "ground_state": {"method": "r²SCAN", "program": "dft", "energy_above_hull_meV_per_atom": 71, "magnetic_order": "none"}, "notes_on_the_results": {"notes": ["A separate calculation of its harmonic spectrum, by frozen waves, found no imaginary mode at its own wavevectors."]}, "run_times": {"this_property": ["r²SCAN relaxation in a fixed cell, 8 runs (32 atoms, 90 k-points): from 20 s (2 steps) to 39 s (5 steps) on 16 vCPUs (AMD EPYC), summing to 4.0 min.", "r²SCAN DFPT Γ-point phonons with their ground state, 3 runs (32 atoms, 54 k-points): 1.7 to 1.9 min each on 16 vCPUs (AMD EPYC), summing to 5.5 min.", "Together these used 2.5 vCPU-hours."]}}